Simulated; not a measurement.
{"formula": "Cr2GaC", "space_group": "P6_3/mmc", "property": "the elastic constants, and the bulk, shear and Young's moduli", "method": {"name": "small strains, starting from the crystal as relaxed in vdW-DF2", "program": "VASP 6.6.1", "run_in": "vdW-DF2", "as_run": ["VASP strained the relaxed crystal, in vdW-DF2."], "in_general": "The cell is strained slightly along each independent direction, its atoms are relaxed, and the elastic constants are read from the stresses, in the ground state's own method and magnetic order. The moduli are Hill's means for a dense polycrystal at 0 K. They say how a perfect crystal gives at first, and nothing of when it yields or breaks. Our DFT code, VASP or ABINIT gives the forces and stresses, and our own scripts fit the constants to them. Outside our DFT code they also relax the atoms, and they correct VASP's stress for its cutoff."}, "notes": ["VASP strained the relaxed crystal, in vdW-DF2."], "structure": {"cell": {"a": 2.968, "c": 12.711}, "sites": [["Cr", "4f", "1/3", "2/3", 0.5839], ["Ga", "2c", "1/3", "2/3", 0.25], ["C", "2a", 0, 0, 0]], "relaxed_in": "vdW-DF2", "starting_structure": "a calculated one from the Materials Project"}, "values": {"bulk_modulus_in_GPa": 127, "shear_modulus_in_GPa": 84, "Young's_modulus_in_GPa": 206}, "notes_on_the_results": {"notes": ["Elastic constants in GPa (atoms relaxed under strains of about 2%, x along a and y in the plane of a and b, averaged over magnetic domains): C₁₁ = 230, C₁₂ = 61.7, C₁₃ = 79.8, C₃₃ = 241, C₄₄ = 88.4.", "A polycrystal, by Hill's mean: bulk modulus 127 GPa, shear modulus 84.0 GPa, Young's modulus 206 GPa, Poisson's ratio 0.23."]}, "run_times": {"this_calculation": ["The learned potential PET-OMat, finite-difference Hessian to precondition DFT's relaxation, 7 runs (16 atoms): 8 to 11 s each on 4 vCPUs (Intel Xeon), summing to 66 s.", "VASP, vdW-DF2 relaxation in a fixed cell for the elastic constants, 7 runs (16 atoms, 1,045 k-points, spin-polarised): from 24 min (2 steps) to 2.5 h (4 steps) on 32 vCPUs, summing to 11 h.", "Together these used 362 vCPU-hours."]}}